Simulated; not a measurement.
{"formula": "KCe(SO4)2·H2O", "space_group": "P2_1/c", "property": "band gap and magnetic moments under pressure", "method": {"name": "r²SCAN+U (U = 1 eV on Ce), from cells of slightly less and more volume with the shape and atoms relaxed, at 0 K", "program": "dft", "known_error": "In our tests of r²SCAN on nine mostly stiff crystals without moments, the gap's dE/d ln V was on average 1.0 eV from the measured one and its dE/dP 7 meV per GPa, though a soft crystal's error per GPa can be many times that, and those tests say nothing of a magnet's slopes."}, "notes": ["The remaining notes are on the crystal's structure and ground state.", "In our tests on UO₂, CeO₂ and CeF₃, the gap in r²SCAN+U was about 1 to 3 eV too narrow (against the measured gaps in Chen and Kaltsoyannis, J. Phys. Chem. C 126, 11426, 2022; Lukens et al., Chemical Science, 2023; and Itoh et al., Journal of Luminescence, 2009).", "r²SCAN+U can choose the wrong magnetic order, or give one to a crystal that really has none."], "caution": "Some of these results are doubtful; see the notes after them.", "structure": {"cell": {"a": 10.151, "b": 8.525, "c": 10.329, "beta": 118.29}, "sites": [["K", "4e", 0.2153, 0.183, 0.1916], ["Ce", "4e", 0.2654, 0.6625, 0.0387], ["H", "4e", 0.2701, 0.5129, 0.4219], ["H", "4e", 0.3975, 0.0125, 0.0826], ["S", "4e", 0.0444, 0.6318, 0.1766], ["S", "4e", 0.4827, 0.689, 0.8939], ["O", "4e", 0.0447, 0.7458, 0.068], ["O", "4e", 0.064, 0.7117, 0.3108], ["O", "4e", 0.0998, 0.0483, 0.3869], ["O", "4e", 0.172, 0.5227, 0.2115], ["O", "4e", 0.3003, 0.5373, 0.5246], ["O", "4e", 0.3326, 0.6142, 0.83], ["O", "4e", 0.4049, 0.0833, 0.6103], ["O", "4e", 0.4724, 0.6709, 0.3037], ["O", "4e", 0.4765, 0.2354, 0.454]], "relaxed_in": "r²SCAN+U (U = 1 eV on Ce)", "starting_structure": "a measured one from the Crystallography Open Database"}, "values": {"gap_slope_with_pressure_meV_per_GPa": -3.6, "gap_slope_with_log_volume_eV": 0.11, "least_direct_gap_slope_with_log_volume_eV": 0.19, "log_moment_slope_with_log_volume": 0.02, "hydrostatic_bulk_modulus_GPa": 30.3}, "ground_state": {"method": "r²SCAN+U", "program": "dft", "energy_above_hull_meV_per_atom": 3, "band_gap_eV": 2.02, "magnetic_order": "ferromagnetic", "kind_of_order_is_decided_in_this_method": false}, "notes_on_the_results": {"notes": ["With 2% less and more volume (steps of 0.02 in ln V), and the shape and atoms relaxed, in the same magnetic order, the pressure changes by +0.62 and −0.59 GPa, which is a bulk modulus of 30.3 GPa. Each 1% of volume changes a by 0.06%, b by 0.76% and c by 0.31%, and the angles too.", "The r²SCAN+U gap changes by −3 meV when squeezed and by +2 meV when stretched, so dE/d ln V is 0.11 eV and dE/dP is −3.6 meV per GPa.", "The least direct gap changes by −5 meV when squeezed and by +3 meV when stretched, so its dE/d ln V is 0.19 eV and its dE/dP is −6.4 meV per GPa.", "The integral of the spin density's size, which is 0.07 μB per atom, changes by −0.04% when squeezed and by +0.03% when stretched, so d ln m/d ln V is 0.02. The net moment doesn't change.", "A slope of under 1 eV in the volume is within the method's error, so even its sign is unsure.", "The remaining notes are on the crystal's structure and ground state.", "The magnetic order is undecided, since the lowest states are too close to rank with confidence."]}, "run_times": {"this_property": ["r²SCAN+U relaxation in a fixed cell, 9 runs (60 atoms, 60 k-points, spin-polarised): from 6.1 min (5 steps) to 35 min (10 steps) on 16 vCPUs, summing to 2.8 h.", "r²SCAN+U single point with band energies, 3 runs (60 atoms, 60 k-points, bands at 42 k-points, spin-polarised): 7.5 to 7.7 min each on 16 vCPUs (Intel Xeon), summing to 23 min.", "Together these used 51 vCPU-hours."]}}